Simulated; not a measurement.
{"formula": "SiC", "space_group": "P6_3mc", "property": "point defect", "of": {"defect": "K on Si's site", "site": ["Si", "2a", 0, 0, 0]}, "method": {"name": "DD-RSH-CAM supercell at one k-point, with the atoms relaxed from where r²SCAN left them after a search in PBEsol, and corrected for its size, with r²SCAN's changes of energy in a larger supercell of 184 atoms", "program": "VASP 6.6.1, with our DFT code for the band gap and the permittivities, and pydefect 0.10.1 for the correction", "known_error": "This sort of defect wasn't checked systematically, but donors' levels deeper than 0.1 eV were 0.4 eV from measured ones on average, and anion vacancies' 0.2 eV; those tests had no larger supercell and no relaxation in the hybrid. This method failed a later check on impurities of many sorts, though it would have passed without the cases in Ge. It missed 6 of 24 measured levels, and we allowed at most a fifth. With each missed one put at a band edge, it was off by 19% of the gap on average, and a guess of mid-gap by 28%. That leaves out 82 more, which it hadn't settled or hadn't been run for. Of the 17 in hosts other than Ge it missed 3, and was off by 14%, against that guess's 25%."}, "notes": ["Each charge's spin was chosen at a k-point that splits degenerate levels, and in PBEsol unless another came close there, so a higher one may be the true one. Only the nearest neighbours are listed, so longer bonds may be left out. An element's sites are numbered in the order in which the structure lists them.", "The remaining notes are on the crystal's structure and ground state.", "A crystal with this formula and space group has been made, but this one began from another, predicted structure, and needn't have the same arrangement of atoms.", "The gap in r²SCAN is typically 20 to 30% too narrow, by our tests."], "caution": "Some of these results are doubtful; see the notes after them.", "structure": {"cell": {"a": 3.078, "c": 10.076}, "sites": [["Si", "2a", 0, 0, 0], ["Si", "2b", "1/3", "2/3", 0.2501], ["C", "2a", 0, 0, 0.1874], ["C", "2b", "1/3", "2/3", 0.4381]], "relaxed_in": "r²SCAN", "starting_structure": "a calculated one from the Alexandria database"}, "values": {"host_band_gap_eV": 3.36, "stable_charges": [1, 0, -1, -2, -3], "transition_levels": [{"charges": "+1/0", "above_valence_band_eV": 1.34, "below_conduction_band_eV": 2.01}, {"charges": "0/-1", "above_valence_band_eV": 1.92, "below_conduction_band_eV": 1.44}, {"charges": "-1/-2", "above_valence_band_eV": 2.26, "below_conduction_band_eV": 1.1}, {"charges": "-2/-3", "above_valence_band_eV": 2.67, "below_conduction_band_eV": 0.69}], "capture_of_a_carrier": {"charge_before": -1, "captures": "hole", "zero_phonon_line_eV": 1.92, "relaxation_energy_eV": 0.22, "mean_phonon_energy_meV": 83, "huang_rhys_factor": 2.7, "classical_barrier_to_nonradiative_capture_eV": 3.23, "emission_peak_if_radiative_eV": 1.7, "emission_width_at_300_K_eV": 0.33}}, "ground_state": {"method": "r²SCAN", "program": "our DFT code", "energy_above_hull_meV_per_atom": 0, "magnetic_order": "none"}, "notes_on_the_results": {"notes": ["Charges from +3 to −3 were calculated, in a supercell of 96 atoms whose images lie 10.1 Å apart. There, at one mean-value k-point, away from Γ, VASP relaxed 63 defect structures with PBEsol, and then, with r²SCAN, the best at each charge that the defect held. A relaxation stops, often at its first step in the second functional, once it is predicted to gain under 4 meV more in the first or 8 meV in the second, and that gain is counted. One that runs out of steps may have up to 50 meV left. The size correction (after Kumagai and Oba) uses a static permittivity of 9.8 to 10.4 by axis. Each of two sites of Si had its own search through the charges. The numbers here are for the site Si1, on which the defect costs least in r²SCAN, to within 0.05 eV, at a charge of 0.", "VASP then relaxed the perfect cell and seven of the defect's structures in DD-RSH-CAM, on the same lattice. The perfect cell's atoms hardly moved. The valence-band top is the perfect cell's highest level, moved by r²SCAN's step from its k-point to the true top, and the gap of 3.4 eV is DD-RSH-CAM's by our DFT code. DD-RSH-CAM's share of exact exchange falls from 100% at short range to 15% at long range, which is the inverse of the crystal's electronic permittivity, and is half way between at 0.3 Å.", "With r²SCAN, VASP also relaxed the states that are stable or nearly so in a larger supercell, of 184 atoms whose images lie 13.0 Å apart, and corrected them likewise. That changed their energies by −0.07 eV at +1, −0.08 eV at 0, −0.13 eV at −1, −0.23 eV at −2 and −0.45 eV at −3. DD-RSH-CAM wasn't run in that cell, and its energies at those charges are given the same changes. A still larger cell might move a level by up to as much again, either way.", "As the Fermi level rises through the gap, the defect's charge goes from +1 to 0, then −1, then −2, then −3. (+1/0) lies 1.34 eV above the valence-band top and 2.01 eV below the conduction-band bottom. (0/−1) lies 1.92 eV above the valence-band top and 1.44 eV below the conduction-band bottom. (−1/−2) lies 2.26 eV above the valence-band top and 1.10 eV below the conduction-band bottom. (−2/−3) lies 2.67 eV above the valence-band top and 0.69 eV below the conduction-band bottom.", "Counting from the valence-band top, the study from r²SCAN's energies, in HSE06's gap of 3.1 eV, has (+1/0) at 1.27 eV; (0/−1) at 1.88 eV; (−1/−2) at 2.23 eV; (−2/−3) at 2.63 eV. That puts (+1/0) 1.87 eV, (0/−1) 1.26 eV, (−1/−2) 0.91 eV and (−2/−3) 0.51 eV below HSE06's conduction-band bottom.", "At a charge of −3, it has 4 C at 2.39 Å, where Si had 4 C at 1.88 Å. At a charge of −2, with one unpaired electron and 52% of the atoms' spin on one C, it has 4 C at 2.31 to 2.40 Å, where Si had 4 C at 1.88 Å. At a charge of −1, with two unpaired electrons and 74% of the atoms' spin on three C and one K, it has 4 C at 2.34 to 2.42 Å, where Si had 4 C at 1.88 Å. At a charge of 0, with three unpaired electrons and 75% of the atoms' spin on one K and four C, it has 4 C at 2.36 Å, where Si had 4 C at 1.88 Å. At a charge of +1, with two unpaired electrons and 73% of the atoms' spin on four C and one K, it has 4 C at 2.37 Å, where Si had 4 C at 1.88 Å.", "The defect's own relaxation in DD-RSH-CAM gained 0.02 eV at +3, 0.01 eV at +2, 0.01 eV at +1, 0.01 eV at 0, 0.01 eV at −1, 0.01 eV at −2 and 0.00 eV at −3.", "At a charge of −1 the defect can capture a hole from the valence-band top, which frees 1.92 eV. The atoms then move, by 1.1 amu^½ Å in mass-weighted distance, and give 0.22 eV to phonons, so the emission peaks at 1.70 eV. Of that relaxation, 0.10 eV is the correction for the cell's size, mostly for the ions' polarisation beyond it. The motion and its forces are only those within the cell. By the forces that set off that motion, the phonons' mean energy is 83 meV, and so the Huang–Rhys factor is 2.7. That makes the band 0.32 eV wide at half its height in the cold, and 0.33 eV at 300 K. The two states' parabolas cross 3.2 eV up, which is the classical barrier to capture without light. Any error in DD-RSH-CAM's gap passes into these energies. Stiff modes rule the phonons' mean energy, so the Huang–Rhys factor is a lower bound. This hybrid's light wasn't checked against measurement.", "The levels on the other site are only for information, and are from r²SCAN's energies in the first supercell, counted from HSE06's valence-band top. On Si2 it costs 0.28 eV more in mid-gap, and has (+1/0) at 1.41 eV; (0/−1) at 2.03 eV; (−1/−2) at 2.57 eV.", "In r²SCAN another spin lay about as low at a charge of +1. The hybrid wasn't run with that spin, so such a charge may be more stable than it seems here.", "The functionals r²SCAN, HSE06 and DD-RSH-CAM agree that this defect can turn positive (a donor level) or negative (an acceptor level), and that it is stable at a charge of +1, 0, −1, −2 and −3. A level counts here however deep it is, and needn't dope the crystal. Of the levels that can be compared, (0/−1) differs most: r²SCAN, HSE06 and DD-RSH-CAM put it 60%, 54% and 57% of the way up their gaps, and differ by 6% of the gap. These results aren't independent: each hybrid starts from r²SCAN's structures and spins and tries no other charge, and r²SCAN takes HSE06's band edges.", "Across a series of dopants on Si's site in this crystal, r²SCAN, HSE06 and DD-RSH-CAM agree on the trend of the levels that all three give as values. Among 8 dopants, 39 pairs of those levels have the same charges and lie at least 5% of the gap apart in some functional, and all three put 39 of these pairs in the same order. That leaves out any level that one of them doesn't settle, on which they may agree less. On whether a dopant can turn positive, negative, both or neither anywhere in the gap, they agree for 6 of the 8 whose stable charges all three give."]}, "run_times": {"this_property": ["Our DFT code, r²SCAN DFPT permittivity and Born charges with their ground state (8 atoms, 192 k-points, further k-points of its own for the field's response): 10 s on 4 vCPUs (AMD EPYC).", "Our DFT code, RPA@r²SCAN dielectric matrix at one q-point with its ground state (8 atoms, 9 k-points, 742 empty bands, 150 eV screening cutoff): 9 s on 4 vCPUs (AMD EPYC).", "Our DFT code, DD-RSH-CAM single point (8 atoms, 192 k-points): 10 s on 16 vCPUs (AMD EPYC).", "Our DFT code, DD-RSH-CAM's screened stand-in single point with band energies (8 atoms, 192 k-points, bands at 2 k-points): 21 s on 16 vCPUs (AMD EPYC).", "Our DFT code, r²SCAN single point (8 atoms, 192 k-points): 10 s on 4 vCPUs (Intel Xeon).", "Our DFT code, HSE06 single point with band energies (8 atoms, 192 k-points, bands at 2 k-points): 10 s on 16 vCPUs (Intel Xeon).", "Our DFT code, r²SCAN single point with band energies (8 atoms, 300 k-points, bands at 4 k-points): 7 s on 4 vCPUs (Intel Xeon).", "Our DFT code, r²SCAN DFPT Γ-point phonons, permittivity and Born charges with their ground state (8 atoms, 192 k-points, further k-points of its own for the field's response): 13 s on 16 vCPUs (Intel Xeon).", "pydefect, finite-size charge corrections, 82 runs: 1 to 7 s each on 4 vCPUs (AMD EPYC), summing to 3.3 min.", "Its runs, timed or not, include those on the perfect crystal, and the semilocal search for the defect's structures."]}}